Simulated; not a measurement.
{"reaction": "AsH2(nPr) → AsH2 + nPr", "what": "Loss of nPr from propylarsine as a radical, in the gas", "ligands": {"nPr": "propyl"}, "about": "Each species is calculated as one uncharged molecule in vacuum, in its lowest form found, whatever its form in a real solid, liquid or vapour. Molecules are chosen to fill series, and some have never been made.", "series": ["Loss of nPr from MH2(nPr) as a radical, in the gas", "Loss of X from AsH2X as a radical, in the gas", "Loss of nPr from As(nPr)Z2 as a radical, in the gas"], "method": {"program": "The DFT code, in Gaussian basis sets, with all electrons and scalar relativity (X2C).", "structures": "Shapes, conformers and spins were searched with the learned potential OrbMol-v2. The lowest few of each spin were then relaxed in PBE0-D3(BJ), which also gave the harmonic vibrations. That used x2c-TZVPPall on C and H, and the energies' basis on other atoms.", "energies": "Single points on those structures, each with a search for lower electronic states, in x2c-TZVPPall (quadruple zeta from K on) with added diffuse functions, and with no counterpoise correction. Open shells are unrestricted, and so is a singlet where that lowers it. Each species has the spin that is lowest in ωB97M-V, which is the main method. ωB97M(2) is a double hybrid.", "CCSD(T)": "On restricted Hartree–Fock orbitals, in x2c-TZVPPall, plus MP2's change on going to x2c-QZVPPall with added diffuse functions. Hf to Hg instead have cc-pwCVTZ-PP and cc-pwCVQZ-PP, with core potentials. The valence is correlated, with any shells just under it, and the rest is frozen. It isn't extrapolated to a complete basis.", "thermal_terms": "An ideal gas at 1 bar, of rigid rotors with PBE0-D3(BJ)'s unscaled harmonic vibrations. The entropy of modes under about 100 cm⁻¹ is damped by Grimme's formula. Only one conformer counts, so entropies and free energies of floppy molecules are rough. All the methods share these terms, and the spin–orbit shift.", "charges_and_bond_orders": "Intrinsic charges and spin populations come from the DFT code's own form of intrinsic atomic orbitals, and bond orders are Wiberg–Mayer indices in similar orbitals.", "spin_orbit_coupling": "Only degenerate radicals' first-order lowering is counted, from their PBE0 orbitals, or for a free atom from the DFT code's built-in PBE atom."}, "check_against_measurements": "On 36 measured main-group bond enthalpies (nearly all to H, halogens or alkyls, and none of them to Ga or In), ωB97M-V is off by a mean of 10 kJ/mol (3.1%), and passes the marks that were set beforehand. Its changes between like molecules are 18% off, and 40 of the 40 clear ones have the right sign. The other methods' mean errors are PBE0-D3(BJ) 4.7% on 39, r²SCAN-D4 5.4% on 39, ωB97M(2) 3.3%, CCSD(T) 3.3% on 38. Cases that the two ωB97M functionals were probably fitted to don't count for those.", "check_of_the_search": "Of 139 random reactions that were searched again, with 2.5 times the effort and other random starts, 0 of 263 species and 2 of 32 saddles came out over 4 kJ/mol lower. The largest fall in a barrier was 41 kJ/mol (13%). The reaction enthalpies moved by a mean of 0.1 kJ/mol (0.04%). That leaves out 1 whose repeat hadn't ended.", "products_less_reactants": {"enthalpy_at_298_K_kJ_per_mol": {"ωB97M-V": 253.6, "PBE0-D3(BJ)": 250.5, "r²SCAN-D4": 233.8, "ωB97M(2)": 264.0, "CCSD(T)": 257.6}, "agreement": "The 5 values agree on its sign. They span 30 kJ/mol, or 12% of ωB97M-V's.", "its_parts_kJ_per_mol": {"ωB97M-V electronic energy": 271.7, "spin–orbit shift": 0.0, "PBE0-D3(BJ) zero-point energy": -24.2, "heating to 298 K": 6.1}, "PBE0-D3(BJ)_entropy_at_298_K_J_per_mol_K": 179, "ωB97M-V_Gibbs_energy_at_1_bar_kJ_per_mol": {"298 K": 200, "500 K": 164, "700 K": 127}, "D3(BJ)_dispersion's_part_of_PBE0's_value_kJ_per_mol": 8.7}, "the_broken_bond_in_PBE0-D3(BJ)": {"ligand": "nPr", "distances_Å": {"As–C": 1.973}, "bond_order": 0.99, "relaxed_force_constant_N_per_m": 234, "ligand's_intrinsic_charge_e": -0.13, "ligand's_Bader_charge_e": -0.24, "electronic_energy_to_part_the_unrelaxed_fragments_kJ_per_mol": 300, "their_relaxation_afterwards_kJ_per_mol": {"the rest": 0, "the ligand": -32}}, "ceilings_on_the_rate": {"method": "A rough ceiling, as no path was searched: the equilibrium constant, times the rate at which the two products would rejoin if every collision of hard spheres 5 Å across did so, and at most kT/h. A barrier to rejoining, a change of spin or the need to line up makes the real rate lower, perhaps by powers of ten. It's the forward rate alone, in the high-pressure limit, so a small molecule at a reactor's pressure can be far slower, and a surface far faster. The rates aren't checked against measurements, and an error of 10 kJ/mol changes one 8-fold at 300 °C. The methods share their entropies, whose error can be tenfold too, and isn't in the spread.", "200 °C": {"log10_of_the_rate_per_s": {"ωB97M-V": -8.7, "PBE0-D3(BJ)": -8.4, "r²SCAN-D4": -6.6, "ωB97M(2)": -9.9, "CCSD(T)": -9.2}, "spread_across_methods_in_powers_of_ten": 3.3, "in_ωB97M-V": {"set_by": "the products' parting", "ΔH_kJ_per_mol": 254, "log10_of_the_prefactor_of_exp(−ΔH/RT)_per_s": 19.3}}, "300 °C": {"log10_of_the_rate_per_s": {"ωB97M-V": -3.9, "PBE0-D3(BJ)": -3.6, "r²SCAN-D4": -2.1, "ωB97M(2)": -4.8, "CCSD(T)": -4.2}, "spread_across_methods_in_powers_of_ten": 2.8, "in_ωB97M-V": {"set_by": "the products' parting", "ΔH_kJ_per_mol": 254, "log10_of_the_prefactor_of_exp(−ΔH/RT)_per_s": 19.3}}, "400 °C": {"log10_of_the_rate_per_s": {"ωB97M-V": -0.5, "PBE0-D3(BJ)": -0.2, "r²SCAN-D4": 1.1, "ωB97M(2)": -1.3, "CCSD(T)": -0.8}, "spread_across_methods_in_powers_of_ten": 2.3, "in_ωB97M-V": {"set_by": "the products' parting", "ΔH_kJ_per_mol": 254, "log10_of_the_prefactor_of_exp(−ΔH/RT)_per_s": 19.2}}}, "species": [{"species": "AsH2(nPr)", "name": "propylarsine", "formula": "C3H9As", "spin": "singlet", "starts_relaxed": {"by the learned potential": 32, "by DFT, until clearly higher": 3}, "in_PBE0-D3(BJ)": {"bonds_to_the_centre": [{"ligand": "H", "count": 2, "distances_Å": {"As–H": 1.522}, "bond_order": 0.98, "relaxed_force_constant_N_per_m": 277, "ligand's_intrinsic_charge_e": -0.03}, {"ligand": "nPr", "count": 1, "distances_Å": {"As–C": 1.973}, "bond_order": 0.99, "relaxed_force_constant_N_per_m": 234, "ligand's_intrinsic_charge_e": -0.13}], "angles_degrees": {"C–As–H": [95], "H–As–H": [92]}, "centre's_charge_e": {"intrinsic": 0.2, "Bader": 0.81}, "dipole_moment_D": 1.1, "highest_filled_level_eV": -7.15, "orbital_gap_eV": 6.85, "zero_point_energy_kJ_per_mol": 288.0, "entropy_at_298_K_J_per_mol_K": 333, "strongest_harmonic_infrared_bands_[cm⁻¹,km/mol]": [[2173, 97], [2185, 117], [3041, 30], [3054, 31], [3118, 79]], "atoms_Å": "As 0.000 0.000 0.000; H 0.460 -0.166 -1.441; H -1.076 0.994 -0.411; C -2.985 -2.955 -1.129; C -2.103 -1.718 -1.210; C -1.192 -1.573 -0.007; H -3.631 -3.041 -2.004; H -2.382 -3.864 -1.069; H -3.625 -2.924 -0.244; H -1.496 -1.755 -2.120; H -2.727 -0.824 -1.301; H -0.538 -2.443 0.095; H -1.773 -1.511 0.918"}}, {"species": "AsH2", "name": "arsenic dihydride", "formula": "H2As", "spin": "doublet", "⟨S²⟩_in_ωB97M-V": 0.753, "starts_relaxed": {"by the learned potential": 8, "by DFT, until clearly higher": 3}, "in_PBE0-D3(BJ)": {"bonds_to_the_centre": [{"ligand": "H", "count": 2, "distances_Å": {"As–H": 1.523}, "bond_order": 1.0, "relaxed_force_constant_N_per_m": 280, "ligand's_intrinsic_charge_e": -0.01}], "angles_degrees": {"H–As–H": [91]}, "centre's_charge_e": {"intrinsic": 0.02, "Bader": 0.55}, "centre's_intrinsic_spin_population": 1.05, "dipole_moment_D": 0.19, "highest_filled_level_eV": -6.86, "orbital_gap_eV": 3.76, "zero_point_energy_kJ_per_mol": 32.2, "entropy_at_298_K_J_per_mol_K": 225, "strongest_harmonic_infrared_bands_[cm⁻¹,km/mol]": [[1001, 18], [2181, 99], [2194, 110]], "atoms_Å": "As 0.000 0.000 0.000; H -0.343 -0.314 1.450; H 1.233 -0.890 0.081"}}, {"species": "nPr", "name": "propyl radical", "formula": "C3H7", "smiles": "[CH2]CC", "spin": "doublet", "⟨S²⟩_in_ωB97M-V": 0.753}], "run_times": ["search over shapes, conformers and spins, with the learned potential OrbMol-v2, 3 runs (3 to 13 atoms): 10 to 72 s each on 4 vCPUs (AMD EPYC).", "PBE0-D3(BJ) relaxations and vibrations, in the DFT code, 3 runs (3 to 13 atoms): 15 to 159 s each on 4 vCPUs (AMD EPYC).", "single points in four functionals, with PBE0's charges and bond orders, in the DFT code, 3 runs (3 to 13 atoms): 12 to 92 s each on 4 vCPUs (AMD EPYC).", "CCSD(T) in a triple-zeta basis, and MP2 in a quadruple-zeta one, in the DFT code (13 atoms): 49 s on 16 vCPUs (AMD EPYC).", "CCSD(T) in a triple-zeta basis, and MP2 in a quadruple-zeta one, in the DFT code (3 atoms): 5 s on 4 vCPUs (AMD EPYC).", "CCSD(T) in a triple-zeta basis, and MP2 in a quadruple-zeta one, in the DFT code (10 atoms): 22 s on 8 vCPUs (AMD EPYC).", "PBE0-D3(BJ) single points of the two unrelaxed fragments, in the DFT code (3 atoms): 9 s on 4 vCPUs (AMD EPYC)."]}